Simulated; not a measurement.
{"formula": "Rb4GeO4", "space_group": "P2_1/c", "property": "effective masses", "method": {"name": "r²SCAN without spin–orbit coupling or phonons, as the bare bands' conductivity masses, averaged over each edge's carriers at 300 K", "program": "The DFT code and BoltzTraP2 26.3.1", "known_error": "We have no test on bands as narrow as its holes', whose masses depend strongly on the functional, and whose real carriers often hop as small polarons, while in our tests the electrons' masses of 12 semiconductors were 8% off HSE06's."}, "notes": ["A carrier's mass is the harmonic mean over directions.", "The distance to the next band is the least at one k-point, among the states within 0.1 eV of the edge.", "Values are capped at 50 mₑ. A heavier mass is only rough, and the interpolation's noise can make it far too light.", "Coordinates of k are in the reciprocal axes of the conventional cell.", "The remaining notes are on the crystal's structure and ground state.", "The gap in r²SCAN is typically 20 to 30% too narrow, by our tests."], "structure": {"cell": {"a": 11.042, "b": 6.768, "c": 10.847, "beta": 112.43}, "sites": [["Rb", "4e", 0.0698, 0.082, 0.2074], ["Rb", "4e", 0.1545, 0.6167, 0.0735], ["Rb", "4e", 0.3755, 0.6752, 0.8924], ["Rb", "4e", 0.4163, 0.1818, 0.7864], ["Ge", "4e", 0.2389, 0.1252, 0.986], ["O", "4e", 0.0876, 0.2268, 0.9755], ["O", "4e", 0.2105, 0.5086, 0.3365], ["O", "4e", 0.311, 0.5302, 0.6287], ["O", "4e", 0.3485, 0.1739, 0.5004]], "relaxed_in": "r²SCAN", "starting_structure": "a measured one from the Crystallography Open Database"}, "values": {"electron_mass_mₑ": 0.41, "electron_masses_by_direction_mₑ": {"at 6° from a": 0.43, "across that direction": 0.4}, "electron_density_of_states_mass_mₑ": 0.4, "effective_density_of_conduction_states_at_300_K_per_cm3": 6.4e+18, "conduction_bottom_at": "Γ", "distance_to_the_next_conduction_band_eV": 1.47, "hole_mass_mₑ": 14, "hole_masses_by_direction_mₑ": {"along b": 5.3, "at 11° from the normal to the bc plane": 45, "at 11° from c": "over 50"}, "hole_density_of_states_mass_mₑ": 15, "effective_density_of_valence_states_at_300_K_per_cm3": 1.5e+21, "valence_top_at": "zone-boundary point k = (0, 0.5, 0.5)", "distance_to_the_next_valence_band_eV": 0.0}, "ground_state": {"method": "r²SCAN", "program": "dft", "energy_above_hull_meV_per_atom": 0, "magnetic_order": "none"}, "notes_on_the_results": {"notes": ["Holes, whose edge lies at the zone-boundary point k = (0, 0.5, 0.5): 5.31 mₑ along b, 45.2 at 11° from the normal to the bc plane and 230 at 11° from c, with a harmonic mean of 14.0. Their density-of-states mass, with all bands and valleys, is 15.3 mₑ. Two bands meet at the edge, to within 5 meV."]}, "run_times": {"this_property": ["r²SCAN single point with band energies, 7 runs (36 atoms, 18 k-points): from 9 s (bands at 1 k-point) to 81 s (bands at 320 k-points) on 16 vCPUs (AMD EPYC), summing to 5.5 min.", "BoltzTraP2, band interpolation and Boltzmann transport (36 atoms, 14 bands, 286 irreducible k-points): 11 s on 4 vCPUs (AMD EPYC).", "Together these used 89 vCPU-minutes."]}}